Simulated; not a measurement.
{"formula": "Cu2CdSiSe2S2", "space_group": "C2", "property": "Pockels effect", "method": {"name": "r²SCAN perturbation theory for χ⁽²⁾, the Raman tensors, the Born charges and the vibrations at Γ, in a clamped cell at 0 K and at low optical frequency", "program": "The DFT code, with our own scripts for combining those by Veithen, Gonze and Ghosez's formula", "known_error": "In our tests on three crystals whose gaps in r²SCAN are under 1.5 eV, CdSe's r was 0.9 times the measured one, GaAs's 1.4 times, and CuCl's had the wrong sign."}, "notes": ["r is in Voigt's notation, with x along a, y along b and z normal to both. Symmetry gives the entries that aren't listed, and all change sign in the inverted crystal.", "Each largest value is over all polarisations of the light and directions of the field. The field's sense, which isn't given, is the one that makes r positive, and its parts' signs follow that.", "A field E changes the refractive index n by −n³rE/2.", "Copper's filled 3d levels lie too high in r²SCAN, which often makes the gap far too narrow, so the electrons' response may be several times too large.", "The electrons' and the ions' parts are given for the six largest entries only.", "The remaining notes are on the crystal's structure and ground state.", "r²SCAN puts Cu's and Ag's filled d levels too high, so such a compound's gap is typically 0.6 to 1.1 eV too narrow, and can close."], "structure": {"cell": {"a": 11.878, "b": 5.59, "c": 5.598, "beta": 117.18}, "sites": [["Cu", "4c", 0.2504, 0, 0.2791], ["Cd", "2a", 0, 0.4972, 0], ["Si", "2b", 0, 0.018, 0.5], ["Se", "4c", 0.1342, 0.7866, 0.8546], ["S", "4c", 0.1269, 0.2277, 0.4059]], "relaxed_in": "r²SCAN", "starting_structure": "a calculated one from the Open Quantum Materials Database"}, "values": {"largest_r_pm_per_V": 2.42, "largest_n3r_pm_per_V": 51.3, "largest_n3r_over_the_permittivity_along_the_field_pm_per_V": 4.88, "of_the_largest_r": {"light_polarised": "at θ = 40° from z and φ = 61° from x", "field": "at θ = 43° from z and φ = 81° from x", "electrons_part_pm_per_V": 1.43, "ions_part_pm_per_V": 1.0, "clamped_permittivity_along_the_field": 10.5, "vibrations_that_give_most": [{"frequency_cm-1": 269, "part_pm_per_V": 0.34, "kinetic_energy": "84% on S"}, {"frequency_cm-1": 183, "part_pm_per_V": 0.32, "kinetic_energy": "81% on Se"}, {"frequency_cm-1": 302, "part_pm_per_V": -0.19, "kinetic_energy": "68% on S, 17% on Si and 11% on Se"}]}, "r_pm_per_V": {"r32": 1.81, "r43": 1.58, "r12": -1.25, "r63": 1.21, "r52": 1.15, "r61": -1.02, "r41": 0.73, "r22": 0.39}, "electrons_parts_pm_per_V": {"r32": 0.99, "r43": 1.01, "r12": -0.59, "r63": 0.62, "r52": 0.61, "r61": -0.58}, "ions_parts_pm_per_V": {"r32": 0.83, "r43": 0.57, "r12": -0.66, "r63": 0.59, "r52": 0.54, "r61": -0.44}, "refractive_indices_for_light_polarised": {"at θ = 63° from z and φ = 180° from x": 2.722, "along b": 2.744, "at θ = 27° from z and φ = 0° from x": 2.776}}, "ground_state": {"method": "r²SCAN", "program": "dft", "energy_above_hull_meV_per_atom": 12, "magnetic_order": "none"}, "notes_on_the_results": {"notes": ["The electrons' response keeps r²SCAN's own gap, which is about 1.1 eV on its k-mesh, though a mesh can miss the band edges. The cell is clamped, as above its acoustic resonances, so the part that a piezoelectric strain adds is left out.", "The product n³r is largest for about the same light and field as r.", "The ratio of n³r to the clamped permittivity along the field is largest for about the same light and field as r."]}, "run_times": {"this_property": ["r²SCAN DFPT Raman tensors and χ⁽²⁾ with their ground state (8 atoms, 4×4×4 k-mesh, 9×9×9 k-mesh for the density and further k-points of its own for the field's response): 14 min on 16 vCPUs (AMD EPYC).", "r²SCAN DFPT Γ-point phonons, permittivity and Born charges with their ground state (8 atoms, 128 k-points, 363-point k-mesh for the density and further k-points of its own for the field's response): 6.0 min on 4 vCPUs (Intel Xeon 6975P-C).", "Together these used 4.0 vCPU-hours."]}}